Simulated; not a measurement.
{"formula": "CoPdO2", "space_group": "R-3m", "property": "relaxed structure and ground state", "method": {"name": "vdW-DF3-opt2", "program": "VASP 6.6.1", "in_general": "The crystal is relaxed with density functional theory in VASP, a plane-wave PAW code, using vdW-DF3-opt2, a nonlocal van der Waals functional, with spin. DFT starts from a learned potential's guess (PET-MAD or PET-OMat) where that lies near the starting structure, and from the starting structure too where the guess goes far. A few collinear magnetic orders are tried wherever a moment survives, and the relaxation keeps the starting symmetry unless such an order lowers it. All this is at 0 K, for perfectly ordered crystals, without zero-point energy, spin–orbit coupling or a Hubbard U. VASP gives the energies, forces and stresses, and our own optimiser moves the atoms and the cell, with the stress corrected for the finite cutoff."}, "structure": {"cell": {"a": 2.834, "c": 17.759}, "sites": [["Co", "3a", 0, 0, 0], ["Pd", "3b", 0, 0, 0.5], ["O", "6c", 0, 0, 0.3874]], "relaxed_in": "vdW-DF3-opt2", "starting_structure": "a calculated one from the Materials Project", "before_relaxation": {"space_group": "R-3m", "cell": {"a": 2.863, "c": 17.873}, "sites": [["Co", "3a", 0, 0, 0], ["Pd", "3b", 0, 0, 0.5], ["O", "6c", 0, 0, 0.3875]]}}, "values": {"volume_Å3_per_atom": 10.29, "density_g_per_cm3": 7.96, "formation_energy_eV_per_atom": -1.021, "band_gap_eV": 0.0, "magnetic_order": "none"}, "notes_on_the_results": {"notes": ["Relaxed CoPdO₂: space group R-3m, 4 atoms in the primitive cell, 10.29 Å³ per atom, 7.96 g/cm³", "Neighbours: Co has 6 O at 1.90 Å [CoO₆ octahedron, angles 83 to 97°]. Pd has 2 O at 2.00 Å (180° apart) and 6 Pd at 2.83 Å. O has 3 Co at 1.90 Å and 1 Pd at 2.00 Å. The shortest Co–Co distance is 2.83 Å and Co–Pd 3.38 Å.", "Formation energy: −1.021 eV per atom, from ferromagnetic hcp Co (space group P6_3/mmc), fcc Pd (space group Fm-3m, ferromagnetic in vdW-DF3-opt2, unlike the real metal) and O₂ molecules.", "Magnetism: no moments. No lower state came from starting with parallel or opposed spins.", "Band gap (vdW-DF3-opt2): none, so it is a metal. The density of states at the Fermi level, averaged over about 0.1 eV, is 0.16 per eV per atom."]}, "run_times": {"this_calculation": ["VASP, vdW-DF3-opt2 single point, 15 runs (light settings): from 21 s (4 atoms, 121 k-points, spin-polarised) to 1.8 min (8 atoms, 196 k-points, spin-polarised) on 16 vCPUs, summing to 14 min.", "The learned potential PET-OMat, finite-difference Hessian to precondition DFT's relaxation, 2 runs (4 atoms): 9 to 11 s each on 4 vCPUs (AMD EPYC).", "VASP, vdW-DF3-opt2 relaxation, 2 runs (4 atoms, 3 steps): 1.8 min (578 k-points) and 3.0 min (2,700 k-points) on 16 vCPUs.", "VASP, vdW-DF3-opt2 single point with band energies (4 atoms, 1,323 k-points, bands at 267 k-points): 66 s on 16 vCPUs (AMD EPYC).", "Together these used 5.4 vCPU-hours."]}}